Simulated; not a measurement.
{"material": "YScO₃/LaGaO₃ on SrTiO₃(001)", "family": "junctions of perovskite oxides", "design": {"substrate": "SrTiO3", "face": "001", "first": "YScO3", "second": "LaGaO3"}, "junction": "YScO₃/LaGaO₃ on SrTiO₃(001)", "structure": "perovskite", "substrate": "SrTiO₃", "face": "(001)", "method": {"program": "dft", "version": "0.2.0 for most permittivities and relaxations of superlattices", "settings": "PAW at 520 eV. Each layer is relaxed in r²SCAN as a strained bulk crystal. Its band edges are those of a dielectric-dependent hybrid, which is PBE0 with its share of exact exchange set once to the inverse of the layer's electronic permittivity in r²SCAN. r²SCAN adds the shifts from a finer k-mesh and from spin–orbit coupling. The potentials at the atoms of an r²SCAN superlattice line up the two layers, whose middles are held while the interfaces relax, and the barriers are the mean of its two interfaces'."}, "check_against_measurements": {"summary": "The barrier for holes was compared with five measured junctions (Schafranek et al., 2011; Treske et al., 2015; Baniecki et al., 2017; Kim et al., 2019; Hoffmann et al., 2026), which are too few for a verdict. Two of the five are photoemission values that their authors think 0.3 and 0.4 eV too small, and two more junctions were left out since laboratories disagree. Its mean error was 0.58 eV in a value, more than the measured values' mean size of 0.34 eV, and 0.43 eV in a change between two junctions, which beats predicting no change (0.73 eV) only through one of the five. Two barriers calculated as 1.1 eV were measured as 0.16 and 0.30 eV, and one calculated as −0.54 eV as 0.15 eV. HSE06, which hadn't been chosen beforehand, did better on the same five, with 0.37 eV in a value and 0.16 eV in a change. The barrier for electrons did worse than predicting no change, with a mean error of 1.2 eV on six junctions, whose values were derived from valence offsets and gaps, or from tunnelling fits that their authors call underestimates (Kim et al., 2017 and 2019; Cho et al., 2021). Alloys and the gaps are unchecked.", "properties": {"barrier for holes": {"bar": "missed, with too few cases, an error in a change of 0.43 eV, against a bar of 0.35 and 0.73 for predicting no change, and an error in a value of 0.58 eV, against a bar of 0.17", "least_change_taken_as_resolved": "0.75 eV"}}, "failed": {"barrier for electrons": "an error in a change of 0.83 eV, against a bar of 0.13 and 0.27 for predicting no change"}}, "warnings": "An alloy is one small ordered cell, the interfaces are undoped, and the atoms don't vibrate. Whether a layer could be grown, or would relax its strain, separate or take another structure, is untested. Each bulk layer keeps a centre of inversion, so a ferroelectric is calculated unpolarised. The superlattice's free planes can polarise. In five junctions with a titanate, barring their moves in the plane changed the r²SCAN line-up by up to 0.05 eV. Relaxed in the DFT code's r²SCAN, eleven alloys' lattice constants lay from 0.1% below to 0.8% above the interpolated ones, so an alloy's strains can be out by that much. Two B cations in equal amounts are in rock-salt order, whose gap may be far from a random alloy's. The layers share an AO plane at one interface and a BO₂ plane at the other, and the barriers are the mean of the two. Those planes leave no charge even where the cations' valences differ, so any electron gas is left out.", "definitions": "The barrier for electrons is the second layer's conduction edge less the first's, and that for holes is the first's valence edge less the second's. Of the four methods, the last is the result, and the only one that the check against measurements speaks of. The substrate only sets the lattice in the plane. Strain is positive under tension, against a lattice that in an alloy is interpolated linearly between calculated ones.", "barriers_from_the_first_layer_into_the_second_eV": {"r²SCAN": {"electrons": -0.749, "holes": 0.092}, "HSE06": {"electrons": -1.034, "holes": 0.13}, "dielectric-dependent hybrid": {"electrons": -1.111, "holes": 0.044}, "that hybrid with spin–orbit coupling": {"electrons": -1.107, "holes": 0.049}}, "calculated_alignment": "between straddling and staggered, as one barrier is under 0.1 eV", "layers": [{"material": "YScO₃", "is_an_ordered_model_of_an_alloy": false, "strains_along_the_cell_vectors_in_the_plane_percent": [-0.9, -0.9], "principal_strains_in_the_plane_percent": [-0.9, -0.9], "strain_along_the_growth_percent": 1.2, "mean_bonds_A": {"Sc–O": 2.094}, "mean_B_O_B_angles_degrees": {"in the plane": 141.0, "across the plane": 137.8}, "electronic_permittivity_r2scan": 4.34, "share_of_exact_exchange": 0.23, "orbitals_of_the_edges_r2scan": {"valence": {"O 2p": 0.965, "Y 4p": 0.006, "Y 4d": 0.026}, "conduction": {"O 2p": 0.058, "Sc 3d": 0.841, "Y 4d": 0.101}}, "gap_eV": {"r²SCAN": 5.015, "HSE06": 6.294, "dielectric-dependent hybrid": 6.843, "that hybrid with spin–orbit coupling": 6.835}, "structure_before_relaxing_A": {"symbols": ["O", "O", "O", "O", "O", "O", "O", "O", "O", "O", "O", "O", "Sc", "Sc", "Sc", "Sc", "Y", "Y", "Y", "Y"], "cell": [[5.524, 0.0, 0.0], [0.0, 5.524, 0.0], [0.0, 0.0, 7.925734]], "positions": [[1.2429, 1.5191, -0.198139], [4.0049, 1.2429, 0.198139], [1.5191, 4.2811, -0.198139], [4.2811, 4.0049, 0.198139], [0.276206, 0.0, 1.981434], [2.485794, 2.762, 1.981434], [1.2429, 1.5191, 4.161006], [4.0049, 1.2429, 3.764728], [1.5191, 4.2811, 4.161006], [4.2811, 4.0049, 3.764728], [-0.276206, 0.0, 5.944301], [3.038206, 2.762, 5.944301], [0.0, 0.0, 0.0], [2.762, 2.762, 0.0], [0.0, 0.0, 3.962867], [2.762, 2.762, 3.962867], [2.762, 0.0, 1.981434], [0.0, 2.762, 1.981434], [2.762, 0.0, 5.944301], [0.0, 2.762, 5.944301]]}, "structure_after_relaxing_A": {"symbols": ["O", "O", "O", "O", "O", "O", "O", "O", "O", "O", "O", "O", "Sc", "Sc", "Sc", "Sc", "Y", "Y", "Y", "Y"], "cell": [[5.524, 0.0, 0.0], [0.0, 5.524, 0.0], [0.0, 0.0, 7.977825]], "positions": [[1.083969, 1.679674, 7.428888], [3.845969, 1.082326, 0.548937], [1.678031, 4.441674, 7.428888], [4.440031, 3.844326, 0.548937], [0.709903, 0.29932, 1.994456], [2.052097, 3.06132, 1.994456], [1.083969, 1.679674, 4.537849], [3.845969, 1.082326, 3.439976], [1.678031, 4.441674, 4.537849], [4.440031, 3.844326, 3.439976], [4.814097, -0.29932, 5.983369], [3.471903, 2.46268, 5.983369], [-0.0, 0.0, 0.0], [2.762, 2.762, 0.0], [0.0, -0.0, 3.988913], [2.762, 2.762, 3.988913], [2.865009, -0.308366, 1.994456], [-0.103009, 2.453634, 1.994456], [2.658991, 0.308366, 5.983369], [0.103009, 3.070366, 5.983369]]}}, {"material": "LaGaO₃", "is_an_ordered_model_of_an_alloy": false, "strains_along_the_cell_vectors_in_the_plane_percent": [0.27, 0.27], "principal_strains_in_the_plane_percent": [0.27, 0.27], "strain_along_the_growth_percent": -0.28, "mean_bonds_A": {"Ga–O": 1.982}, "mean_B_O_B_angles_degrees": {"in the plane": 160.0, "across the plane": 157.4}, "electronic_permittivity_r2scan": 4.63, "share_of_exact_exchange": 0.216, "orbitals_of_the_edges_r2scan": {"valence": {"O 2p": 0.932, "La 5p": 0.015, "La 5d": 0.04, "La 4f": 0.008}, "conduction": {"O 2s": 0.251, "O 2p": 0.09, "Ga 4s": 0.512, "La 5s": 0.013, "La 6s": 0.073, "La 5d": 0.052, "La 4f": 0.009}}, "gap_eV": {"r²SCAN": 4.358, "HSE06": 5.389, "dielectric-dependent hybrid": 5.776, "that hybrid with spin–orbit coupling": 5.777}, "structure_before_relaxing_A": {"symbols": ["O", "O", "O", "O", "O", "O", "O", "O", "O", "O", "O", "O", "Ga", "Ga", "Ga", "Ga", "La", "La", "La", "La"], "cell": [[5.524, 0.0, 0.0], [0.0, 5.524, 0.0], [0.0, 0.0, 7.777301]], "positions": [[1.2429, 1.5191, -0.194455], [4.0049, 1.2429, 0.194455], [1.5191, 4.2811, -0.194455], [4.2811, 4.0049, 0.194455], [0.276168, 0.0, 1.944325], [2.485832, 2.762, 1.944325], [1.2429, 1.5191, 4.083106], [4.0049, 1.2429, 3.694196], [1.5191, 4.2811, 4.083106], [4.2811, 4.0049, 3.694196], [-0.276168, 0.0, 5.832976], [3.038168, 2.762, 5.832976], [0.0, 0.0, 0.0], [2.762, 2.762, 0.0], [0.0, 0.0, 3.888651], [2.762, 2.762, 3.888651], [2.762, 0.0, 1.944325], [0.0, 2.762, 1.944325], [2.762, 0.0, 5.832976], [0.0, 2.762, 5.832976]]}, "structure_after_relaxing_A": {"symbols": ["O", "O", "O", "O", "O", "O", "O", "O", "O", "O", "O", "O", "Ga", "Ga", "Ga", "Ga", "La", "La", "La", "La"], "cell": [[5.524, 0.0, 0.0], [0.0, 5.524, 0.0], [0.0, 0.0, 7.768151]], "positions": [[1.249102, 1.516124, 7.479342], [4.011102, 1.245876, 0.288809], [1.512898, 4.278124, 7.479342], [4.274898, 4.007876, 0.288809], [0.384251, 0.051706, 1.942038], [2.377749, 2.813706, 1.942038], [1.249102, 1.516124, 4.172884], [4.011102, 1.245876, 3.595267], [1.512898, 4.278124, 4.172884], [4.274898, 4.007876, 3.595267], [5.139749, -0.051706, 5.826113], [3.146251, 2.710294, 5.826113], [0.0, -0.0, 0.0], [2.762, 2.762, 0.0], [0.0, -0.0, 3.884075], [2.762, 2.762, 3.884075], [2.792411, -0.119571, 1.942038], [-0.030411, 2.642429, 1.942038], [2.731589, 0.119571, 5.826113], [0.030411, 2.881571, 5.826113]]}}], "superlattice": {"thicknesses_A": {"LaGaO₃": 21.4, "YScO₃": 25.9}, "atoms_held": [1, 3, 6, 8, 11, 14, 17, 20, 23, 26, 29, 31, 34, 36, 39, 42, 45, 48, 51, 53, 56, 59, 63, 66, 70, 73, 76, 79, 82, 85, 89, 92, 95, 98, 102, 105, 108, 111, 115, 118], "structure_before_relaxing_A": {"symbols": ["O", "O", "O", "O", "O", "O", "O", "O", "O", "O", "O", "O", "O", "O", "O", "O", "O", "O", "O", "O", "O", "O", "O", "O", "O", "O", "O", "O", "O", "O", "O", "O", "O", "Ga", "Ga", "Ga", "Ga", "Ga", "Ga", "Ga", "Ga", "Ga", "Ga", "Ga", "La", "La", "La", "La", "La", "La", "La", "La", "La", "La", "La", "O", "O", "O", "O", "O", "O", "O", "O", "O", "O", "O", "O", "O", "O", "O", "O", "O", "O", "O", "O", "O", "O", "O", "O", "O", "O", "O", "O", "O", "O", "O", "O", "O", "O", "O", "O", "O", "O", "O", "Sc", "Sc", "Sc", "Sc", "Sc", "Sc", "Sc", "Sc", "Sc", "Sc", "Sc", "Sc", "Sc", "Y", "Y", "Y", "Y", "Y", "Y", "Y", "Y", "Y", "Y", "Y", "Y", "Y"], "cell": [[5.524, 0.0, 0.0], [0.0, 5.524, 0.0], [0.0, 0.0, 47.290346]], "positions": [[1.249102, 1.516124, 47.001538], [1.249102, 1.516124, 7.479342], [1.249102, 1.516124, 15.247493], [4.011102, 1.245876, 8.05696], [4.011102, 1.245876, 15.825111], [1.512898, 4.278124, 47.001538], [1.512898, 4.278124, 7.479342], [1.512898, 4.278124, 15.247493], [4.274898, 4.007876, 8.05696], [4.274898, 4.007876, 15.825111], [0.384251, 0.051706, 1.942038], [0.384251, 0.051706, 9.710189], [0.384251, 0.051706, 17.47834], [2.377749, 2.813706, 1.942038], [2.377749, 2.813706, 9.710189], [2.377749, 2.813706, 17.47834], [1.249102, 1.516124, 4.172884], [1.249102, 1.516124, 11.941035], [1.249102, 1.516124, 19.709186], [4.011102, 1.245876, 3.595267], [4.011102, 1.245876, 11.363418], [4.011102, 1.245876, 19.131569], [1.512898, 4.278124, 4.172884], [1.512898, 4.278124, 11.941035], [1.512898, 4.278124, 19.709186], [4.274898, 4.007876, 3.595267], [4.274898, 4.007876, 11.363418], [4.274898, 4.007876, 19.131569], [5.139749, 5.472294, 5.826113], [5.139749, 5.472294, 13.594264], [3.146251, 2.710294, 5.826113], [3.146251, 2.710294, 13.594264], [3.146251, 2.710294, 21.362415], [0.0, -0.0, 0.0], [0.0, -0.0, 7.768151], [0.0, -0.0, 15.536302], [2.762, 2.762, 7.768151], [2.762, 2.762, 15.536302], [0.0, -0.0, 3.884075], [0.0, -0.0, 11.652226], [0.0, -0.0, 19.420377], [2.762, 2.762, 3.884075], [2.762, 2.762, 11.652226], [2.762, 2.762, 19.420377], [2.792411, 5.404429, 1.942038], [2.792411, 5.404429, 9.710189], [2.792411, 5.404429, 17.47834], [5.493589, 2.642429, 1.942038], [5.493589, 2.642429, 9.710189], [5.493589, 2.642429, 17.47834], [2.731589, 0.119571, 5.826113], [2.731589, 0.119571, 13.594264], [0.030411, 2.881571, 5.826113], [0.030411, 2.881571, 13.594264], [0.030411, 2.881571, 21.362415], [1.083969, 1.679674, 22.807934], [1.083969, 1.679674, 30.785759], [1.083969, 1.679674, 38.763584], [3.845969, 1.082326, 23.905808], [3.845969, 1.082326, 31.883633], [3.845969, 1.082326, 39.861458], [3.845969, 1.082326, 0.548937], [1.678031, 4.441674, 22.807934], [1.678031, 4.441674, 30.785759], [1.678031, 4.441674, 38.763584], [4.440031, 3.844326, 23.905808], [4.440031, 3.844326, 31.883633], [4.440031, 3.844326, 39.861458], [4.440031, 3.844326, 0.548937], [0.709903, 0.29932, 25.351327], [0.709903, 0.29932, 33.329152], [0.709903, 0.29932, 41.306977], [2.052097, 3.06132, 25.351327], [2.052097, 3.06132, 33.329152], [2.052097, 3.06132, 41.306977], [1.083969, 1.679674, 27.89472], [1.083969, 1.679674, 35.872545], [1.083969, 1.679674, 43.85037], [3.845969, 1.082326, 26.796847], [3.845969, 1.082326, 34.774672], [3.845969, 1.082326, 42.752497], [1.678031, 4.441674, 27.89472], [1.678031, 4.441674, 35.872545], [1.678031, 4.441674, 43.85037], [4.440031, 3.844326, 26.796847], [4.440031, 3.844326, 34.774672], [4.440031, 3.844326, 42.752497], [4.814097, 5.22468, 21.362415], [4.814097, 5.22468, 29.34024], [4.814097, 5.22468, 37.318065], [4.814097, 5.22468, 45.29589], [3.471903, 2.46268, 29.34024], [3.471903, 2.46268, 37.318065], [3.471903, 2.46268, 45.29589], [0.0, 0.0, 23.356871], [0.0, 0.0, 31.334696], [0.0, 0.0, 39.312521], [2.762, 2.762, 23.356871], [2.762, 2.762, 31.334696], [2.762, 2.762, 39.312521], [2.762, 2.762, -0.0], [0.0, 0.0, 27.345784], [0.0, 0.0, 35.323609], [0.0, 0.0, 43.301434], [2.762, 2.762, 27.345784], [2.762, 2.762, 35.323609], [2.762, 2.762, 43.301434], [2.865009, 5.215634, 25.351327], [2.865009, 5.215634, 33.329152], [2.865009, 5.215634, 41.306977], [5.420991, 2.453634, 25.351327], [5.420991, 2.453634, 33.329152], [5.420991, 2.453634, 41.306977], [2.658991, 0.308366, 21.362415], [2.658991, 0.308366, 29.34024], [2.658991, 0.308366, 37.318065], [2.658991, 0.308366, 45.29589], [0.103009, 3.070366, 29.34024], [0.103009, 3.070366, 37.318065], [0.103009, 3.070366, 45.29589]]}, "structure_after_relaxing_A": {"symbols": ["O", "O", "O", "O", "O", "O", "O", "O", "O", "O", "O", "O", "O", "O", "O", "O", "O", "O", "O", "O", "O", "O", "O", "O", "O", "O", "O", "O", "O", "O", "O", "O", "O", "Ga", "Ga", "Ga", "Ga", "Ga", "Ga", "Ga", "Ga", "Ga", "Ga", "Ga", "La", "La", "La", "La", "La", "La", "La", "La", "La", "La", "La", "O", "O", "O", "O", "O", "O", "O", "O", "O", "O", "O", "O", "O", "O", "O", "O", "O", "O", "O", "O", "O", "O", "O", "O", "O", "O", "O", "O", "O", "O", "O", "O", "O", "O", "O", "O", "O", "O", "O", "Sc", "Sc", "Sc", "Sc", "Sc", "Sc", "Sc", "Sc", "Sc", "Sc", "Sc", "Sc", "Sc", "Y", "Y", "Y", "Y", "Y", "Y", "Y", "Y", "Y", "Y", "Y", "Y", "Y"], "cell": [[5.524, 0.0, 0.0], [0.0, 5.524, 0.0], [0.0, 0.0, 47.290346]], "positions": [[1.079729, 1.605896, 46.808506], [1.249102, 1.516124, 7.479342], [1.254504, 1.50607, 15.249872], [4.011102, 1.245876, 8.05696], [4.011309, 1.246622, 15.819319], [1.586845, 4.435168, 46.80039], [1.512898, 4.278124, 7.479342], [1.50147, 4.26493, 15.240754], [4.274898, 4.007876, 8.05696], [4.267118, 4.006774, 15.814645], [0.425814, 0.075804, 1.908897], [0.384251, 0.051706, 9.710189], [0.390529, 0.050097, 17.4857], [2.373695, 2.821959, 1.953256], [2.377749, 2.813706, 9.710189], [2.363067, 2.833484, 17.494135], [1.260213, 1.496157, 4.186685], [1.249102, 1.516124, 11.941035], [1.23002, 1.538287, 19.742121], [4.016912, 1.22702, 3.600544], [4.011102, 1.245876, 11.363418], [3.970213, 1.2059, 19.088791], [1.515608, 4.265573, 4.189569], [1.512898, 4.278124, 11.941035], [1.617914, 4.383942, 19.784036], [4.292183, 3.987636, 3.595017], [4.274898, 4.007876, 11.363418], [4.343373, 3.954564, 19.084772], [5.140681, 5.463877, 5.82657], [5.139749, 5.472294, 13.594264], [3.150186, 2.705105, 5.827081], [3.146251, 2.710294, 13.594264], [3.215865, 2.550699, 21.337243], [-0.047063, 0.013465, -0.111267], [0.0, 0.0, 7.768151], [-0.001811, -0.009268, 15.537499], [2.762, 2.762, 7.768151], [2.758541, 2.759959, 15.5363], [0.01401, -0.018361, 3.876568], [0.0, 0.0, 11.652226], [-0.026577, 0.015075, 19.436965], [2.762042, 2.750111, 3.890552], [2.762, 2.762, 11.652226], [2.788162, 2.787346, 19.430935], [2.801252, 5.369378, 1.975611], [2.792411, 5.404429, 9.710189], [2.786694, 5.390014, 17.477638], [5.502681, 2.578611, 1.957301], [5.493589, 2.642429, 9.710189], [5.488959, 2.613673, 17.445312], [2.737306, 0.115848, 5.835864], [2.731589, 0.119571, 13.594264], [0.032581, 2.878091, 5.82861], [0.030411, 2.881571, 13.594264], [0.041558, 2.978138, 21.309403], [1.092662, 1.704531, 22.931812], [1.083969, 1.679674, 30.785759], [1.086286, 1.679063, 38.755958], [3.901041, 1.131797, 23.888999], [3.845969, 1.082326, 31.883633], [3.849105, 1.094465, 39.859511], [3.901377, 1.066428, 0.299205], [1.777933, 4.53577, 22.842013], [1.678031, 4.441674, 30.785759], [1.672696, 4.443452, 38.75928], [4.469352, 3.859249, 23.862001], [4.440031, 3.844326, 31.883633], [4.428603, 3.857003, 39.863953], [4.472174, 3.885342, 0.27836], [0.728035, 0.304467, 25.373137], [0.709903, 0.29932, 33.329152], [0.716335, 0.31509, 41.30714], [2.057213, 3.094977, 25.358758], [2.052097, 3.06132, 33.329152], [2.029932, 3.074539, 41.300007], [1.093723, 1.686029, 27.897814], [1.083969, 1.679674, 35.872545], [1.067991, 1.693189, 43.88146], [3.857212, 1.107298, 26.778046], [3.845969, 1.082326, 34.774672], [3.847763, 1.103251, 42.735243], [1.665436, 4.440323, 27.918466], [1.678031, 4.441674, 35.872545], [1.670835, 4.45059, 43.875403], [4.431939, 3.871352, 26.767248], [4.440031, 3.844326, 34.774672], [4.416459, 3.869536, 42.748488], [4.933643, 5.431407, 21.343161], [4.808802, 5.228867, 29.340164], [4.814097, 5.22468, 37.318065], [4.842427, 5.269447, 45.283809], [3.47777, 2.468786, 29.338345], [3.471903, 2.46268, 37.318065], [3.433817, 2.483576, 45.24275], [0.057924, 0.003518, 23.388772], [0.0, 0.0, 31.334696], [0.002071, 0.006152, 39.312888], [2.741996, 2.78565, 23.393582], [2.762, 2.762, 31.334696], [2.753872, 2.767051, 39.309528], [2.801051, 2.780301, -0.099539], [0.002306, 0.009839, 27.350248], [0.0, 0.0, 35.323609], [0.005354, 0.013819, 43.2974], [2.767823, 2.782594, 27.346773], [2.762, 2.762, 35.323609], [2.729886, 2.766885, 43.280113], [2.888892, 5.248724, 25.317973], [2.865009, 5.215634, 33.329152], [2.87268, 5.224259, 41.302347], [5.426498, 2.459593, 25.339248], [5.420991, 2.453634, 33.329152], [5.396144, 2.463686, 41.311129], [2.700036, 0.29787, 21.27021], [2.655625, 0.315545, 29.343], [2.658991, 0.308366, 37.318065], [2.654503, 0.306104, 45.322069], [0.111928, 3.076213, 29.343238], [0.103009, 3.070366, 37.318065], [0.070052, 3.087045, 45.34067]]}}, "run_times": ["r²SCAN relaxation of a strained layer in the DFT code, 4 runs (20 atoms): 61 to 98 s each on 16 vCPUs (AMD EPYC, Intel Xeon).", "r²SCAN bands and permittivity of a strained layer in the DFT code, 2 runs (20 atoms): 51 to 72 s each on 16 vCPUs (AMD EPYC).", "r²SCAN, HSE06, dielectric-dependent hybrid and spin–orbit levels of a strained layer in the DFT code, 2 runs (20 atoms): 94 to 107 s each on 16 vCPUs (AMD EPYC).", "r²SCAN relaxation of the superlattice (120 atoms): 418 s on 16 vCPUs (Intel Xeon)."]}